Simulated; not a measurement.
{"formula": "MgAl2TeO6", "space_group": "C2/c", "property": "large polarons", "method": {"name": "r²SCAN, by Fröhlich's model and Feynman's solution of it, from the band masses, the Born charges and the vibrations at Γ", "program": "dft", "known_error": "In our tests on six simple semiconductors and halides, the electrons' coupling lay within 20% of the value that follows from measurements in five (listed by Devreese, arXiv:cond-mat/0004497) and was half of it in CuCl (whose measured phonon we took from memory), and holes, edges of d or f bands and compounds of Pb, Bi or Po weren't tested."}, "notes": ["Spin–orbit coupling is left out. Where an edge is made of the levels of Te, other than s levels, it can change that carrier's mass severalfold, and the other values change with the mass.", "Masses are in electron masses, at the polar phonons' energy from each band edge, and α is the Fröhlich coupling. The model leaves out short-range forces, which can trap a carrier whatever its α.", "Here k is in the reciprocal vectors of the cell that is given.", "The remaining notes are on the crystal's structure and ground state.", "The gap in r²SCAN is typically 20 to 30% too narrow, by our tests."], "structure": {"cell": {"a": 10.083, "b": 8.618, "c": 5.475, "beta": 104.35}, "sites": [["Mg", "4e", 0, 0.0938, 0.25], ["Al", "8f", 0.2089, 0.405, 0.2597], ["Te", "4e", 0, 0.7186, 0.25], ["O", "8f", 0.1047, 0.1087, 0.6469], ["O", "8f", 0.1198, 0.2398, 0.1125], ["O", "8f", 0.1653, 0.4454, 0.54]], "relaxed_in": "r²SCAN", "starting_structure": "a calculated one from the Alexandria database"}, "values": {"electron_frohlich_coupling": 3.14, "electron_polaron_binding_meV": 239, "electron_polaron_mass_m_e": 3.0, "hole_frohlich_coupling": 4.66, "hole_polaron_binding_meV": 361, "hole_polaron_mass_m_e": null, "mean_longitudinal_polar_phonon_meV": 73}, "ground_state": {"method": "r²SCAN", "program": "dft", "energy_above_hull_meV_per_atom": 72, "magnetic_order": "none"}, "notes_on_the_results": {"notes": ["ε∞ is 3.66 and ε₀ is 11.8, and 1/ε∞ − 1/ε₀, as a mean over directions, is 0.188. The longitudinal polar modes that screen most lie between 35 and 116 meV. One mean stands for them only roughly.", "Electrons, at the zone-boundary point k = (1, 0, 0): the conductivity mass is 1.4, and α uses ⟨√m⟩² = 1.4. Summed over the polar modes, α is 3.14, and with a mean phonon of 73 meV the length √(ħ/2mω) is 6.1 Å. The polaron is bound by 239 meV, and its mass is 3.0. With the band's anisotropy, the coupling adds to the polaron's mass, to first order, as α = 3.46 would in a round band. By direction and band, the masses run from about 0.91 to 3.2 or more, so one mass stands for them only roughly.", "Holes, at a point near k = (0.49, 0, 0.24): the conductivity mass is 3.2, and α uses ⟨√m⟩² = 3.1. Summed over the polar modes, α is 4.66, and with a mean phonon of 72 meV the length √(ħ/2mω) is 4.1 Å. The polaron is bound by 361 meV, and its mass is 14. With the band's anisotropy, the coupling adds to the polaron's mass, to first order, as α = 6.10 would in a round band. By direction and band, the masses run from about 1.0 to 6.7 or more, so one mass stands for them only roughly. The polaron's mass counts as no value, since at so strong a coupling it rises steeply with any error in α, and the carrier may trap itself. Many carriers would lie further from the edge than the band was followed, so the conductivity mass and the polaron's mass are rough. At 0.41 Å⁻¹ from this edge the band is still within 0.04 eV of it, where even the heaviest fitted mass would put it 0.10 eV away. So the band is flatter along that way than the model takes it to be, or has another valley there, and these carriers' values are rough.", "Each band within 0.12 eV of an edge is calculated out to 0.4 Å⁻¹ from it, and interpolated smoothly between the calculated directions. The conductivity mass is from the carriers' mean squared speed in those bands, by Boltzmann's weights. Their kT is set to two fifths of the phonons' energy, so that a parabolic band's current would be carried at that energy.", "For the coupling and the range of masses, a band is taken as a parabola in each direction, which understates α and the polaron's mass where it flattens further out. Where it doesn't reach the phonons' energy, the parabola is fitted where it comes nearest to that, and is rough. In the coupling, a split-off band counts by its Boltzmann factor at 300 K, or is left out if it's over 0.04 eV away and flat in some direction. A polaron's mass is the conductivity mass times the factor that Feynman's whole solution gives for the ellipsoid that best fits its band."]}, "run_times": {"this_property": ["r²SCAN DFPT Γ-point phonons, permittivity and Born charges with their ground state (20 atoms, 48 k-points, further k-points of its own for the field's response): 33 s on 16 vCPUs (Intel Xeon).", "r²SCAN single point with band energies, 2 runs (20 atoms, 48 k-points): 12 s (bands at 105 k-points) and 16 s (bands at 196 k-points) on 16 vCPUs (Intel Xeon).", "r²SCAN single point with band energies, 2 runs (20 atoms, 48 k-points, bands at 17 k-points): 16 to 18 s each on 4 vCPUs (Intel Xeon).", "Together these used 19 vCPU-minutes."]}}